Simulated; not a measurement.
{"formula": "Hf2NiGe", "space_group": "P2_1/m", "property": "orbital make-up of the electronic states", "method": {"name": "r²SCAN, with Löwdin's projections of the states", "program": "our DFT code", "known_error": "In our tests on 61 crystals, our DFT code and VASP agreed within 0.05 eV on a centre and 1 point on a share nine times in ten, but another choice of orbitals often changes a share by 10 to 60% of itself, and typically moves a centre by 0.1 eV, or by 0.3 for an early metal's d and 0.7 for a metal's p."}, "notes": ["Our DFT code projects the states on free atoms' orbitals, made orthogonal by Löwdin's method, and our own script averages over energy, so counts and shares are approximate.", "A shell's centre is the mean energy of the middle 80% of its filled states, over all its element's atoms, and its marks are the means around their 10% and 90% points. Its count includes its share of the bonds, so a formally empty shell has one too.", "Energies are from the Fermi level, and states are counted down to −12 eV, or −17 for Hf 5d, Ge 4s and Ge 4p. A shell may have gaps between its marks, so its centre is a mean and needn't be a level. Weight in a distant band can pull a mark far out, and the centre too.", "Densities of states are of both spins, and are converged to about 5%, except beside narrow peaks and in dips. Those at the Fermi level are averaged over about 0.1 eV, so beside a steep edge they take in its tail.", "The rest of the states lies in shells that aren't named, such as most elements' outer s, or in no orbital, as between the atoms. Most metals' empty p shells aren't projected on, so their neighbours' counts and shares take in part of that weight.", "These states are calculated without spin–orbit coupling, which would split Hf 5d."], "values": {"filled_shells": {"Hf 5d": {"electrons_per_atom": 3.0, "centre_eV": -2.15, "lower_mark_eV": -5.7, "upper_mark_eV": -0.3}, "Ni 3d": {"electrons_per_atom": 8.7, "centre_eV": -2.44, "lower_mark_eV": -3.4, "upper_mark_eV": -1.3}, "Ge 4s": {"electrons_per_atom": 1.3, "centre_eV": -9.24, "lower_mark_eV": -10.4, "upper_mark_eV": -4.6}, "Ge 4p": {"electrons_per_atom": 3.2, "centre_eV": -3.2, "lower_mark_eV": -5.5, "upper_mark_eV": -0.8}}, "states_at_the_fermi_level_per_eV_per_atom": 0.61, "mean_states_per_eV_per_atom_in_ranges_from_the_fermi_level": {"−1.5 to 0 eV": 0.8, "−0.3 to 0 eV": 0.85, "0 to 0.3 eV": 0.62, "0 to 1.5 eV": 0.57}, "shares_at_the_fermi_level_percent": {"Hf 5d": 65, "Ni 3d": 18, "Ge 4p": 7, "Ge 4s": 1, "the rest": 9}, "states_at_the_fermi_level_per_eV_per_atom_of_its_element": {"Hf 5d": 0.8, "Ni 3d": 0.45, "Ge 4s": 0.013, "Ge 4p": 0.18}}, "structure": {"cell": {"a": 5.317, "b": 3.686, "c": 7.507, "beta": 109.8}, "sites": [["Hf", "2e", 0.1966, 0.25, 0.4159], ["Hf", "2e", 0.7308, 0.25, 0.9377], ["Ni", "2e", 0.1356, 0.25, 0.7952], ["Ge", "2e", 0.6313, 0.25, 0.2915]], "relaxed_in": "r²SCAN", "starting_structure": "a calculated one from the Alexandria database"}, "ground_state": {"method": "r²SCAN", "program": "our DFT code", "energy_above_hull_meV_per_atom": 39, "magnetic_order": "none"}, "notes_on_the_results": {"notes": ["Within 1.5 eV of the Fermi level the density of states, per eV and atom and averaged over about 0.1 eV, is highest (1.03) at −0.30 eV. Within 1.5 eV of the Fermi level it is lowest (0.43) at +1.40 eV."]}, "run_times": {"this_property": ["Our DFT code, r²SCAN single point with density of states (8 atoms, 350 k-points, 2,340-point k-mesh for the density of states): 46 s on 16 vCPUs (AMD EPYC)."]}}